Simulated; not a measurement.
{"formula": "C11H9Cl2N3O5", "space_group": "P-1", "property": "Bader charges", "method": {"name": "r²SCAN+rVV10, with Bader's analysis of the density", "program": "our DFT code", "known_error": "In our tests on over 100 crystals, our DFT code's and VASP's mean charges of an element differed by 0.01 e in the median, and by about 0.3 e at most, in perchlorates, where our DFT code's match a calculation with all the electrons."}, "notes": ["Sites are numbered by element in the order of the structure's list, and are given only where an element's atoms differ by 0.05 e or more.", "A Bader charge is not an oxidation state: in a salt it's usually smaller, and in an alloy it also counts how the atoms share the space.", "Our own script averages the atoms' charges, and gives any maximum of the density on a bond between two like atoms of a non-metal or metalloid to those atoms.", "The remaining notes are on the crystal's structure and ground state.", "In a crystal of molecules, the gap in r²SCAN+rVV10 was typically 35 to 45% narrower than by G₀W₀ in our tests."], "values": {"mean_charges_e": {"C": 0.29, "H": 0.15, "O": -0.67, "N": -0.23, "Cl": -0.22}, "charges_of_unlike_sites_e": {"C1": 0.46, "C2": 0.1, "C3": 1.23, "C4": 0.35, "C5": 0.02, "C6": 0.04, "C7": 0.49, "C8": 0.23, "C9": 0.07, "C10": 0.1, "C11": 0.08, "H1": 0.09, "H2": 0.54, "H3": 0.04, "H4": 0.09, "H5": 0.11, "H6": 0.11, "H7": 0.13, "H8": 0.06, "H9": 0.13, "O1": -0.59, "O2": -0.57, "O3": -1.19, "O4": -0.49, "O5": -0.49, "N1": 0.17, "N2": -1.3, "N3": 0.44}, "mean_basin_volumes_Å3": {"C": 8.6, "H": 5.7, "O": 15.4, "N": 9.1, "Cl": 29.4}}, "structure": {"cell": {"a": 8.563, "b": 9.128, "c": 9.109, "alpha": 71.13, "beta": 70.46, "gamma": 87.09}, "sites": [["C", "2i", 0.1004, 0.325, 0.3245], ["C", "2i", 0.1416, 0.2079, 0.4626], ["C", "2i", 0.1524, 0.4823, 0.2703], ["C", "2i", 0.1993, 0.753, 0.0918], ["C", "2i", 0.1964, 0.2846, 0.5621], ["C", "2i", 0.2156, 0.1974, 0.7112], ["C", "2i", 0.2371, 0.4427, 0.5016], ["C", "2i", 0.2676, 0.0941, 0.4089], ["C", "2i", 0.2769, 0.2701, 0.7944], ["C", "2i", 0.2944, 0.5151, 0.5889], ["C", "2i", 0.3149, 0.4291, 0.7368], ["H", "2i", 0.0302, 0.1318, 0.5433], ["H", "2i", 0.083, 0.5606, 0.0727], ["H", "2i", 0.1404, 0.803, 0.1894], ["H", "2i", 0.1684, 0.8158, 0.9825], ["H", "2i", 0.1863, 0.0733, 0.7586], ["H", "2i", 0.2285, 0.0393, 0.3356], ["H", "2i", 0.2832, 0.0044, 0.5147], ["H", "2i", 0.3335, 0.7623, 0.0624], ["H", "2i", 0.3611, 0.4858, 0.803], ["O", "2i", 0.0136, 0.6396, 0.8769], ["O", "2i", 0.0207, 0.8726, 0.706], ["O", "2i", 0.2256, 0.5363, 0.354], ["O", "2i", 0.4587, 0.3052, 0.2303], ["O", "2i", 0.4502, 0.9242, 0.7058], ["N", "2i", 0.0194, 0.2696, 0.2441], ["N", "2i", 0.1391, 0.5927, 0.1408], ["N", "2i", 0.4388, 0.1656, 0.303], ["Cl", "2i", 0.3166, 0.1578, 0.9707], ["Cl", "2i", 0.3443, 0.7119, 0.5078]], "relaxed_in": "r²SCAN+rVV10", "starting_structure": "a measured one from the Crystallography Open Database"}, "ground_state": {"method": "r²SCAN+rVV10", "program": "our DFT code", "energy_above_hull_meV_per_atom": 477, "magnetic_order": "none"}, "notes_on_the_results": {"notes": ["The basins leave out 3% of the cell, where the density is under 0.001 electrons per bohr³.", "The remaining notes are on the crystal's structure and ground state.", "Its volume ends 7% smaller than in the measured structure from which it began. The calculation leaves out thermal and zero-point expansion."]}, "run_times": {"this_property": ["Our DFT code, r²SCAN+rVV10 single point with Bader charges (60 atoms, 64 k-points): 25 s on 16 vCPUs (AMD EPYC)."]}}